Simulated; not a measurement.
{"formula": "VCrCoIr", "space_group": "Pmmm", "property": "Mössbauer parameters", "of": {"nucleus": "193Ir"}, "method": {"name": "r²SCAN", "program": "dft", "known_error": "These runs use the DFT code's usual PAW data, as the ground state did."}, "notes": ["The hyperfine field rests on the calculated magnetic order, leaves out its orbital and dipolar parts, which can be as large, and isn't given as a value. It has hardly been tested at this nucleus, and may be several times off.", "Spin–orbit coupling is left out, which can move the gradients at and beside Ir. In our tests it moved some heavy elements' by next to nothing, and Bi's in Bi₂Se₃ by over half.", "The gradients are those of the magnetic state, whose order, uneven filling of the orbitals or slight distortion can give a site a gradient or an asymmetry that the structure's symmetry forbids.", "The remaining notes are on the crystal's structure and ground state.", "r²SCAN puts the magnetic metals Cr, Fe and Co too low in energy beside many of their compounds, so one that has been made can seem unstable, most of all where that element is among its competing phases.", "r²SCAN can give a metal moments that are too large, or that the real one lacks, and can choose the wrong order."], "structure": {"cell": {"a": 3.419, "b": 3.979, "c": 3.79}, "sites": [["V", "1a", 0, 0, 0], ["Cr", "1g", 0, 0.5, 0.5], ["Co", "1f", 0.5, 0.5, 0], ["Ir", "1d", 0.5, 0, 0.5]], "relaxed_in": "r²SCAN", "starting_structure": "a calculated one from the Alexandria database"}, "values": {"sites": {"Ir": {"isomer_shift_mm_per_s": 1.9, "quadrupole_splitting_mm_per_s": -1.44, "Vzz_1e21_V_per_m2": -9.14, "asymmetry": 0.38, "Vzz_axis": "along b", "contact_hyperfine_field_T": null}}}, "ground_state": {"method": "r²SCAN", "program": "dft", "energy_above_hull_meV_per_atom": 128, "magnetic_order": "antiferromagnetic"}, "notes_on_the_results": {"notes": ["The parameters are for atoms at rest. Velocities are for the γ ray of 73 keV. The splitting has the sign of eQVzz, for the ground level's tabulated quadrupole moment Q of +751 mb (Stone, IAEA, INDC(NDS)-0833, 2021).", "At Ir the calculation gives a contact hyperfine field of zero.", "By Löwdin's projections in the DFT code, Ir's d orbitals hold 7.98 electrons, and dxy + dx²−y² − (dxz + dyz)/2 − dz² is +0.01, with z along the axis of Vzz. These counts move charge from anions to cations, so they compare only between sites with like neighbours, and to about 0.03 electron. A positive imbalance makes Vzz more positive, but uneven p orbitals, which aren't counted, often outweigh it.", "The isomer shift is against Ir metal, from the density at the nucleus by a straight line that is fitted to the measured shifts of 7 sites. So few sites make the known error itself unsure, and five of them are complex ions, which we calculated in salts of our own choice."]}, "run_times": {"this_property": ["r²SCAN single point with electric field gradients (8 atoms, 3,808 k-points, spin-polarised): 3.3 min on 16 vCPUs (Intel Xeon).", "r²SCAN single point with electric field gradients on a coarser k-mesh as a check (8 atoms, 1,820 k-points, spin-polarised): 1.7 min on 16 vCPUs (Intel Xeon).", "r²SCAN single point (8 atoms, 880 k-points, spin-polarised): 25 s on 16 vCPUs (AMD EPYC).", "Together these used 87 vCPU-minutes."]}}